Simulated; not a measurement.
{"formula": "C10H11CoNO8", "space_group": "P2_1", "property": "band gap and magnetic moments under pressure", "method": {"name": "r²SCAN+rVV10, from cells of slightly less and more volume with the shape and atoms relaxed, at 0 K", "program": "dft", "known_error": "In our tests of r²SCAN on nine mostly stiff crystals without moments, the gap's dE/d ln V was on average 1.0 eV from the measured one and its dE/dP 7 meV per GPa, though a soft crystal's error per GPa can be many times that, and those tests say nothing of a magnet's slopes."}, "notes": ["Its molecules, chains or layers are only weakly bound to one another, so the modulus, and any slope per GPa, is rough.", "The remaining notes are on the crystal's structure and ground state.", "Without a U, the gap in r²SCAN+rVV10 of a compound with moments on an open d shell can be several times too narrow.", "r²SCAN+rVV10 can choose the wrong magnetic order, or give one to a crystal that really has none."], "caution": "Some of these results are doubtful; see the notes after them.", "structure": {"cell": {"a": 4.899, "b": 10.071, "c": 10.886, "beta": 94.09}, "sites": [["N", "2a", 0.2029, -0.0002, 0.2796], ["H", "2a", 0.0038, -0.015, 0.2475], ["H", "2a", 0.0181, 0.0967, 0.0627], ["H", "2a", 0.0552, 0.9553, 0.4499], ["H", "2a", 0.0896, 0.2478, 0.6315], ["H", "2a", 0.0389, 0.6213, 0.3134], ["H", "2a", 0.1784, 0.3662, 0.3872], ["H", "2a", 0.2372, 0.1061, 0.4498], ["H", "2a", 0.3377, 0.0745, 0.805], ["H", "2a", 0.354, 0.6463, 0.6427], ["H", "2a", 0.389, 0.9069, 0.9541], ["H", "2a", 0.4799, 0.5608, 0.3049], ["Co", "2a", 0.3622, 0.8037, 0.2347], ["C", "2a", 0.1149, 0.8603, 0.738], ["C", "2a", 0.1668, 0.304, 0.9238], ["C", "2a", 0.2006, 0.1461, 0.1024], ["C", "2a", 0.2325, 0.0044, 0.4147], ["C", "2a", 0.3068, 0.2537, 0.041], ["C", "2a", 0.3213, 0.1061, 0.2165], ["C", "2a", 0.346, 0.7815, 0.794], ["C", "2a", 0.4486, 0.6727, 0.7324], ["C", "2a", 0.4671, 0.822, 0.9071], ["C", "2a", 0.5161, 0.4293, 0.5339], ["O", "2a", 0.0113, 0.3083, 0.3608], ["O", "2a", 0.0478, 0.9683, 0.7805], ["O", "2a", 0.0827, 0.7756, 0.0957], ["O", "2a", 0.0842, 0.7056, 0.3541], ["O", "2a", 0.3007, 0.3742, 0.852], ["O", "2a", 0.4262, 0.4521, 0.4249], ["O", "2a", 0.4103, 0.3461, 0.6029], ["O", "2a", 0.5069, 0.6149, 0.2318]], "relaxed_in": "r²SCAN+rVV10", "starting_structure": "a measured one from the Crystallography Open Database"}, "values": {"gap_slope_with_pressure_meV_per_GPa": -30.0, "gap_slope_with_log_volume_eV": 0.81, "least_direct_gap_slope_with_log_volume_eV": 0.77, "log_moment_slope_with_log_volume": 0.0, "hydrostatic_bulk_modulus_GPa": 27.0}, "ground_state": {"method": "r²SCAN+rVV10", "program": "dft", "energy_above_hull_meV_per_atom": 137, "band_gap_eV": 1.62, "magnetic_order": "antiferromagnetic", "kind_of_order_is_decided_in_this_method": false}, "notes_on_the_results": {"notes": ["With 2% less and more volume (steps of 0.02 in ln V), and the shape and atoms relaxed, in the same magnetic order, the pressure changes by +0.58 and −0.50 GPa, which is a bulk modulus of 27.0 GPa. Each 1% of volume changes a by 0.37%, b by 0.35% and c by 0.32%, and the angles too.", "The r²SCAN+rVV10 gap changes by −17 meV when squeezed and by +15 meV when stretched, so dE/d ln V is 0.81 eV and dE/dP is −30.0 meV per GPa.", "The least direct gap changes by −16 meV when squeezed and by +14 meV when stretched, so its dE/d ln V is 0.77 eV and its dE/dP is −28.5 meV per GPa.", "The integral of the spin density's size, which is 0.10 μB per atom, changes by 0.00% when squeezed and by −0.01% when stretched, so d ln m/d ln V is 0.00.", "A slope of under 1 eV in the volume is within the method's error, so even its sign is unsure.", "The remaining notes are on the crystal's structure and ground state.", "The magnetic order is undecided, since the lowest states are too close to rank with confidence."]}, "run_times": {"this_property": ["r²SCAN+rVV10 relaxation in a fixed cell, 9 runs (62 atoms, 72 k-points, spin-polarised): from 2.0 min (1 step) to 13 min (8 steps) on 16 vCPUs, summing to 53 min.", "r²SCAN+rVV10 single point with band energies, 3 runs (62 atoms, 72 k-points, spin-polarised): from 62 s to 2.7 min (both of those: bands at 21 k-points) on 16 vCPUs, summing to 6.2 min.", "Together these used 16 vCPU-hours."]}}